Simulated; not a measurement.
{"material": "amorphous La₀.₅Ta₀.₅O₁.₇₁N₀.₁₉ on InAs", "family": "amorphous insulators on silicon, germanium and other cubic channels", "design": {"channel": "InAs", "host": "La", "guest": "Ta", "share": 0.5, "nitrogen": 0.1}, "what": "one cell of amorphous La₀.₅Ta₀.₅O₁.₇₁N₀.₁₉", "formula": "La16Ta16N6O55", "method": "Quenched from the melt with the learned potential PET-MAD, which also gave the vibrations, and relaxed with its cell in r²SCAN (our DFT code). The gap with vibrations is from one snapshot, so its difference from the gap at rest is noisy. A gap is at Γ. It passes over one filled level for every 20 anions, and up to as many empty ones that are spread over fewer than ten atoms. The optical permittivity is from r²SCAN in VASP.", "check_against_measurements": {"summary": "This method failed its check, against internal photoemission from one group on 12 channels and photoemission from seven groups on silicon. Between channels, a change in the insulator's conduction edge over the channel's valence edge was 0.68 eV off (root mean square), where 0.5 was allowed and predicting no change gives 0.70. A change of insulator was 0.69 eV off for electrons, against 0.64, and 0.87 for holes, against 0.92. Without silica, both were about twice as far off as predicting no change. Against internal photoemission, the conduction edges of insulators other than silica lay 0.5 eV too low on silicon, on average, and 0.5 eV too high on germanium. Barriers for holes were 0.7 eV too high on average, and Al₂O₃'s and HfO₂'s on silicon 0.9 to 2.3 eV too high. Nine of the alloy channels weren't compared, SiGe among them. The channel's gap, which the barrier for electrons subtracts, is unchecked, as are the density, the permittivity and the bonds.", "properties": {}}, "caveats": ["By our own rule, a cell is partly crystallised if its cations' strongest Bragg peak is over half a perfect crystal's. Glassy ones have 0.15 to 0.4 of it, and some lie between.", "The hybrid's gaps of these glasses can miss those of real films by about 2 eV either way. Silica's is 9.9 eV against a measured 8.9 (Afanas'ev and Stesmans, 2000)."], "quench_ps": 13.8, "partly_crystallised": true, "density_g_cm3": 7.359, "optical_permittivity_zz": 4.539, "gap_ev": {"r2scan": 3.469, "hse06": 4.387, "dielectric_dependent_pbe0": 4.899, "dielectric_dependent_pbe0_with_vibrations": 4.777}, "cations": {"La": {"anions_around": 7.5, "median_bond_angstrom": 2.53}, "Ta": {"anions_around": 5.562, "median_bond_angstrom": 1.97}}, "largest_force_left_ev_angstrom": 0.045, "structure_from_learned_potential": {"lattice_angstrom": [[11.174, 0.0, 0.0], [0.0, 11.174, 0.0], [0.0, 0.0, 11.174]], "sites_fractional": [["O", 0.9918, 0.728, 0.376], ["La", 0.3985, 0.6645, 0.4713], ["N", 0.5754, 0.0743, 0.092], ["Ta", 0.7807, 0.6377, 0.0869], ["O", 0.0257, 0.5224, 0.687], ["O", 0.398, 0.9783, 0.9457], ["N", 0.7372, 0.9979, 0.666], ["Ta", 0.6183, 0.6973, 0.7576], ["La", 0.9802, 0.3883, 0.2591], ["La", 0.7538, 0.1883, 0.1031], ["O", 0.6241, 0.1055, 0.446], ["O", 0.2707, 0.676, 0.6591], ["O", 0.7838, 0.4662, 0.0039], ["La", 0.7613, 0.1785, 0.7802], ["O", 0.2663, 0.0195, 0.5771], ["O", 0.1069, 0.8319, 0.1877], ["O", 0.5146, 0.84, 0.0969], ["Ta", 0.2726, 0.1771, 0.2768], ["O", 0.398, 0.4481, 0.4099], ["La", 0.0754, 0.696, 0.5869], ["O", 0.768, 0.745, 0.6832], ["O", 0.7622, 0.0146, 0.952], ["O", 0.3478, 0.2241, 0.7492], ["N", 0.9085, 0.0195, 0.4596], ["O", 0.8078, 0.2709, 0.3104], ["Ta", 0.0619, 0.1897, 0.0134], ["O", 0.4539, 0.7355, 0.7942], ["N", 0.6088, 0.6094, 0.0649], ["Ta", 0.5795, 0.9625, 0.9675], ["O", 0.6006, 0.2481, 0.6551], ["La", 0.2332, 0.9094, 0.0309], ["La", 0.8714, 0.867, 0.8596], ["La", 0.2475, 0.46, 0.0684], ["O", 0.0822, 0.2816, 0.7049], ["O", 0.6283, 0.4519, 0.3873], ["N", 0.2794, 0.4314, 0.6202], ["O", 0.207, 0.8027, 0.4411], ["Ta", 0.6065, 0.4427, 0.9765], ["O", 0.8383, 0.5487, 0.218], ["La", 0.6433, 0.4297, 0.6069], ["O", 0.4235, 0.5101, 0.1891], ["O", 0.7823, 0.7799, 0.1801], ["La", 0.7456, 0.6441, 0.382], ["O", 0.4316, 0.25, 0.2628], ["O", 0.1602, 0.0542, 0.3536], ["Ta", 0.936, 0.4003, 0.6048], ["O", 0.0633, 0.3508, 0.4686], ["O", 0.2055, 0.2795, 0.9318], ["O", 0.8464, 0.4981, 0.5027], ["La", 0.5807, 0.9449, 0.2885], ["O", 0.3763, 0.0272, 0.3007], ["O", 0.3461, 0.6644, 0.009], ["O", 0.2014, 0.3353, 0.2612], ["O", 0.9725, 0.8673, 0.6617], ["Ta", 0.1421, 0.6958, 0.286], ["O", 0.6283, 0.5403, 0.8173], ["Ta", 0.785, 0.144, 0.4191], ["O", 0.642, 0.2838, 0.927], ["O", 0.104, 0.5735, 0.1836], ["O", 0.0732, 0.0284, 0.9581], ["N", 0.8248, 0.3869, 0.7293], ["Ta", 0.4683, 0.6848, 0.1439], ["O", 0.2724, 0.2293, 0.454], ["O", 0.2368, 0.1357, 0.115], ["Ta", 0.2911, 0.9471, 0.4325], ["O", 0.1795, 0.7757, 0.8645], ["La", 0.0796, 0.1339, 0.5421], ["O", 0.8868, 0.6768, 0.959], ["O", 0.5606, 0.0703, 0.8303], ["La", 0.9338, 0.9204, 0.2686], ["O", 0.6119, 0.3673, 0.1423], ["La", 0.4982, 0.0815, 0.631], ["La", 0.9494, 0.4634, 0.8895], ["O", 0.7679, 0.0462, 0.2655], ["O", 0.6608, 0.8102, 0.8852], ["Ta", 0.2383, 0.4012, 0.4628], ["O", 0.1867, 0.5703, 0.419], ["O", 0.4433, 0.8836, 0.4721], ["O", 0.7353, 0.8423, 0.4335], ["O", 0.867, 0.2346, 0.5494], ["O", 0.5706, 0.6413, 0.5967], ["Ta", 0.2966, 0.6689, 0.8271], ["O", 0.2281, 0.5068, 0.851], ["O", 0.0462, 0.3759, 0.0615], ["O", 0.9238, 0.229, 0.9253], ["Ta", 0.2313, 0.342, 0.7586], ["Ta", 0.8255, 0.9008, 0.5705], ["La", 0.4232, 0.1922, 0.9572], ["O", 0.3147, 0.7192, 0.2489], ["O", 0.4405, 0.412, 0.9609], ["O", 0.5449, 0.704, 0.3016], ["O", 0.9847, 0.1633, 0.1601], ["Ta", 0.5118, 0.399, 0.279]]}, "structure_after_r2scan": {"lattice_angstrom": [[10.934, -0.198, -0.044], [-0.198, 11.234, 0.138], [-0.044, 0.138, 11.178]], "sites_fractional": [["O", 0.9878, 0.7217, 0.3805], ["La", 0.3966, 0.6647, 0.4716], ["N", 0.5779, 0.0725, 0.0874], ["Ta", 0.7888, 0.6425, 0.0808], ["O", 0.0312, 0.5276, 0.6878], ["O", 0.3948, 0.9743, 0.9461], ["N", 0.7154, 0.0063, 0.6458], ["Ta", 0.6233, 0.7009, 0.7559], ["La", 0.9831, 0.4036, 0.2722], ["La", 0.7589, 0.1912, 0.1036], ["O", 0.6105, 0.1171, 0.4379], ["O", 0.2634, 0.6774, 0.656], ["O", 0.7885, 0.4709, 0.0046], ["La", 0.7577, 0.1799, 0.7761], ["O", 0.2622, 0.0083, 0.5812], ["O", 0.1028, 0.8326, 0.1899], ["O", 0.5188, 0.8387, 0.0932], ["Ta", 0.2687, 0.1759, 0.2821], ["O", 0.4049, 0.4499, 0.4107], ["La", 0.0639, 0.7087, 0.5929], ["O", 0.7811, 0.7524, 0.6806], ["O", 0.7656, 0.0155, 0.9477], ["O", 0.3406, 0.2187, 0.7524], ["N", 0.9075, 0.0276, 0.4619], ["O", 0.8177, 0.2703, 0.3096], ["Ta", 0.0613, 0.1767, 0.0151], ["O", 0.4553, 0.7335, 0.7896], ["N", 0.6108, 0.6099, 0.0624], ["Ta", 0.5859, 0.9622, 0.9655], ["O", 0.593, 0.2544, 0.6557], ["La", 0.2339, 0.8886, 0.0276], ["La", 0.8925, 0.8745, 0.8682], ["La", 0.2454, 0.4531, 0.0704], ["O", 0.0779, 0.2858, 0.7086], ["O", 0.6384, 0.4499, 0.3851], ["N", 0.2867, 0.4309, 0.622], ["O", 0.2039, 0.7953, 0.4392], ["Ta", 0.6075, 0.4428, 0.9753], ["O", 0.8419, 0.5556, 0.2164], ["La", 0.6434, 0.435, 0.6057], ["O", 0.4224, 0.5083, 0.1884], ["O", 0.7942, 0.7854, 0.1672], ["La", 0.755, 0.6491, 0.3774], ["O", 0.4325, 0.249, 0.2658], ["O", 0.1528, 0.0523, 0.361], ["Ta", 0.942, 0.4014, 0.6074], ["O", 0.0645, 0.3423, 0.4741], ["O", 0.2007, 0.2782, 0.9335], ["O", 0.858, 0.501, 0.5006], ["La", 0.5753, 0.945, 0.2886], ["O", 0.3705, 0.0261, 0.3015], ["O", 0.3413, 0.6672, 0.0071], ["O", 0.2016, 0.3338, 0.2693], ["O", 0.9758, 0.8999, 0.6659], ["Ta", 0.1385, 0.6934, 0.2851], ["O", 0.6302, 0.5447, 0.8173], ["Ta", 0.7799, 0.1475, 0.4233], ["O", 0.6428, 0.2869, 0.9265], ["O", 0.1026, 0.5769, 0.1749], ["O", 0.0716, 0.019, 0.9516], ["N", 0.8264, 0.3896, 0.7314], ["Ta", 0.4722, 0.6818, 0.1419], ["O", 0.2783, 0.2254, 0.4607], ["O", 0.2314, 0.1397, 0.1195], ["Ta", 0.2864, 0.9432, 0.4345], ["O", 0.1705, 0.7699, 0.8566], ["La", 0.0775, 0.1233, 0.5585], ["O", 0.9003, 0.6799, 0.953], ["O", 0.5593, 0.0697, 0.8285], ["La", 0.9368, 0.9351, 0.2707], ["O", 0.612, 0.3684, 0.1412], ["La", 0.4891, 0.0849, 0.6263], ["La", 0.9551, 0.4591, 0.8922], ["O", 0.7608, 0.0496, 0.2707], ["O", 0.6695, 0.8088, 0.8831], ["Ta", 0.2428, 0.3959, 0.465], ["O", 0.1831, 0.5603, 0.4116], ["O", 0.442, 0.8834, 0.4737], ["O", 0.7388, 0.8449, 0.4301], ["O", 0.8573, 0.2375, 0.5567], ["O", 0.5757, 0.6437, 0.5945], ["Ta", 0.2921, 0.6675, 0.8236], ["O", 0.2247, 0.5055, 0.8521], ["O", 0.041, 0.3575, 0.0772], ["O", 0.9241, 0.2243, 0.9249], ["Ta", 0.2335, 0.3426, 0.7614], ["Ta", 0.8166, 0.9074, 0.5727], ["La", 0.4222, 0.1857, 0.9568], ["O", 0.3135, 0.7216, 0.2463], ["O", 0.437, 0.4085, 0.9581], ["O", 0.5471, 0.7037, 0.2997], ["O", 0.9759, 0.1268, 0.1535], ["Ta", 0.5155, 0.399, 0.2796]]}, "run_times": ["r²SCAN and HSE06 on the channel's crystal in our DFT code (8 atoms): 52 s on 16 vCPUs (AMD EPYC).", "melt, quench and vibrations of the glass with PET-MAD, 6 runs (93 atoms): 976 to 1,586 s each on 4 vCPUs (Intel Xeon).", "r²SCAN relaxation of the glass in our DFT code, 6 runs (93 atoms): 315 to 918 s each on 16 vCPUs (Intel Xeon).", "levels of the glass in our DFT code, once with HSE06 and twice with dielectric-dependent PBE0, 6 runs (93 atoms): 209 to 682 s each on 16 vCPUs (AMD EPYC, Intel Xeon).", "melt and quench of the insulator on the channel with PET-MAD, 10 runs (239 atoms): 629 to 1,453 s each on 16 vCPUs (AMD EPYC, Intel Xeon).", "r²SCAN relaxation of the stack in our DFT code, 10 runs (239 atoms): 342 to 2,094 s each on 16 vCPUs (AMD EPYC, Intel Xeon)."]}